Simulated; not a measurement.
{"formula": "Ni5Rh2Cu2", "space_group": "C2/m", "property": "band gap", "method": {"name": "HSE06, without phonons or spin–orbit coupling", "program": "dft", "known_error": "In our tests HSE06 closed several narrow gaps, of up to 0.3 eV, and an optical one of 0.75 eV. A zero can also be false where the real crystal has a lower symmetry."}, "notes": ["The remaining notes are on the crystal's structure and ground state.", "r²SCAN can give a metal moments that are too large, or that the real one lacks, and can choose the wrong order."], "caution": "The crystal's structure or ground state is in some doubt; see the notes after the results.", "values": {"band_gap_eV": 0.0}, "structure": {"cell": {"a": 10.819, "b": 3.565, "c": 5.716, "beta": 108.92}, "sites": [["Ni", "2a", 0, 0, 0], ["Ni", "4i", 0.2216, 0, 0.3295], ["Ni", "4i", 0.3299, 0, 0.0012], ["Rh", "4i", 0.4419, 0, 0.6721], ["Cu", "4i", 0.1156, 0, 0.6746]], "relaxed_in": "r²SCAN", "starting_structure": "a calculated one from the Alexandria database"}, "ground_state": {"method": "r²SCAN", "program": "dft", "energy_above_hull_meV_per_atom": 39, "band_gap_eV": 0.0, "magnetic_order": "ferromagnetic"}, "notes_on_the_results": {"notes": ["Neither spin has a gap at the Fermi level in HSE06.", "HSE06's result is from a start with a U on the d or f orbitals (but none in the result), which ends 28 meV per atom below the usual start, with no atom moved.", "The remaining notes are on the crystal's structure and ground state.", "The ground state leaves out spin–orbit coupling, which is strong on Rh, and can change or remove the moments, and with them the order and any gap."]}, "run_times": {"this_property": ["HSE06 single point with band energies, 2 runs (9 atoms, 240 k-points, bands at 13 k-points, spin-polarised): 1.8 to 1.9 min each on 16 vCPUs (AMD EPYC).", "HSE06 single point (9 atoms, 240 k-points, spin-polarised): 76 s on 16 vCPUs (AMD EPYC).", "Together these used 80 vCPU-minutes."]}}